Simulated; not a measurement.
{"material": "amorphous SiO₂/largely crystalline HfO₂ with an oxide layer of Ho, at 10.9×10¹⁴ cations/cm²", "family": "thinner and thicker dipole layers between amorphous silica and largely crystalline hafnia", "design": {"dopant": "Ho", "codopant": null, "share": 50, "cations": 12}, "added_cations_1e14_per_cm2": {"Ho": 10.88}, "method": "Learned potentials made this structure. NEP89 quenched the two films, and PET-MAD relaxed them, and then, with every mass set to 25 u, melted the middle of the stack at 5000 K, held it at 3200 K for 4.5 ps, cooled it to 1400 K in 9 ps and then to 100 K, and relaxed it. r²SCAN in our DFT code at 500 eV (PAW, Γ point, dipole correction) then relaxed it for up to 12 steps, towards 0.12 eV/Å. Atoms tagged 0 stayed where the potentials put them, and those tagged 2 moved as one body. The undoped stacks' and crystalline oxides' values were calculated beforehand in our DFT code, with the same PAW files. A threshold shift is the vacuum step of a blank, which is the same stack with a layer of HfO₂, less this stack's. The learned potential is poor for open 4f shells, so it melted Y in place of Ho, and only the DFT relaxation tells the two apart. There Ho is trivalent, with its 4f electrons held in the core, so their levels are left out of the gap. The blank's layer has as many cations as this one. What HSE06 adds to the blank is taken from a blank with eight. No cell was tested for whether bonds still join the silica to the hafnia.", "check_against_measurements": "At this dose the method failed its check. With La, Al and Y, mean shifts from the blank were 0.37 V off, where predicting no shift gives 0.29, though the three came out in the measured order. From the stack with no layer, which wasn't the check's zero, they were 0.20 V off. The measured values were interpolated or scaled from other doses, and the other elements and quantities are unchecked at this one. No measured shift was compared for Ho.", "limits": "There is no silicon channel, gate metal or fixed charge, and the layer was put at the interface by hand. The potentials have no explicit long-range electrostatics. PET-MAD's energies favour large dipoles more than r²SCAN's do, so it probably exaggerates differences between layers. The slab's free faces can set its gap. The melt's height is fixed by an assumed volume for each oxide, which the added thickness mostly repeats.", "note": "This is one small glass. Its step scatters from glass to glass by 0.6 to 1.2 V, depending on the layer, so only the mean of many is a prediction. A state's shares are as our DFT code divides it among the atoms, and another division would give other shares.", "caution": "Some of these results are doubtful; see the notes after them.", "zero_of_the_shifts": "The blank only adds HfO₂ to HfO₂, which should shift nothing, yet its vacuum step lies 0.41 ± 0.05 V from that of the stack with no layer, for an unknown cause. So the zero of these shifts is unsure by about that much, and those from the blank were mostly more negative than the measured ones.", "threshold_shift_of_all_cells_V": {"mean": -0.715, "standard_error": 0.075, "cells": 128, "mean_from_the_stack_with_no_layer": -0.305}, "r2SCAN": {"vacuum_step_hafnia_less_silica_eV": -0.848, "slab_gap_eV": 4.156, "highest_filled_state_shares": {"O": 0.95, "Si": 0.01, "Hf": 0.02, "Ho": 0.02}, "lowest_empty_state_shares": {"O": 0.44, "Si": 0.01, "Hf": 0.51, "Ho": 0.05}, "threshold_shift_V": -0.491, "largest_force_left_eV_per_angstrom": 0.309, "dopants": {"Ho": {"effective_coordination_number": 5.16, "oxygen_bond_angstrom": 2.245, "share_of_its_oxygens_on_Si": 0.45, "share_of_its_oxygens_on_Hf": 0.6}}, "Si_O_Si_bridges": 38, "oxygens_on_one_Si": 20, "O_O_bonds": 0}, "structure_from_the_learned_potentials": {"cell_angstrom": [10.5, 10.5, 30.0], "elements": "O O O O O O O O O O Si O O Si O Si O Si Si Si O O Si O Si Si O O O O O O O O O Si Si Si Si O O O O Si Si Si Si O O O O O O Si O Si Si Si O Si Si O O O Si O O O O O O O Hf O O Hf O O O Hf Hf O Hf O Hf Hf Hf Hf O Hf O O Hf O O O Hf Hf Hf O O O O O O O O O O O O Hf Hf O Hf Hf O O O Hf O O Hf O O O O O Hf O O O O O O Hf O O Hf O O O O Hf Ho O O Ho O Ho O O O Ho Ho O O O O O O O Ho O O Ho O O O Ho Ho Ho Ho Ho", "tags": "000000101001100110010111001110000001011111110011010100101011101010111111111211222211112211212122112222211112221211221211111121212122122122112222111111111111111111111111111111", "positions_angstrom": [[5.554, 1.892, 6.043], [6.562, 4.452, 5.535], [10.26, 9.547, 7.48], [0.335, 1.472, 8.599], [4.855, 10.169, 7.407], [3.696, 0.195, 5.067], [8.363, 2.1, 11.584], [0.95, 10.071, 5.154], [1.351, 8.389, 12.138], [6.982, 8.707, 7.508], [5.445, 3.518, 6.337], [4.724, 9.739, 13.8], [4.673, 6.036, 16.261], [2.313, 3.588, 5.971], [0.058, 5.784, 7.746], [3.609, 7.148, 9.451], [2.74, 8.449, 9.908], [0.138, 5.9, 6.131], [1.889, 1.726, 8.203], [3.81, 4.692, 16.386], [4.656, 7.613, 8.312], [2.564, 6.138, 8.715], [7.745, 6.792, 13.316], [7.917, 3.463, 9.295], [2.177, 0.62, 5.527], [10.296, 10.442, 8.809], [8.949, 7.889, 13.291], [1.56, 5.074, 12.851], [6.076, 1.64, 14.151], [8.821, 9.131, 5.45], [3.919, 3.954, 5.879], [5.776, 3.847, 7.927], [0.394, 7.495, 5.782], [2.238, 0.575, 7.135], [6.264, 9.827, 5.267], [5.759, 0.27, 10.81], [7.304, 8.705, 5.895], [2.928, 1.594, 11.153], [0.997, 5.861, 9.089], [8.092, 8.271, 17.151], [7.246, 9.909, 14.771], [6.552, 5.703, 9.926], [0.441, 9.734, 10.086], [1.405, 4.043, 11.604], [7.601, 5.665, 5.977], [6.919, 4.729, 8.731], [6.134, 0.027, 13.726], [4.053, 3.674, 15.089], [7.612, 5.646, 7.6], [4.292, 6.503, 10.782], [9.173, 5.46, 5.53], [6.622, 10.427, 12.157], [2.057, 3.175, 7.518], [10.387, 9.056, 5.938], [1.874, 0.804, 12.12], [5.102, 0.3, 5.923], [5.723, 5.904, 11.318], [5.566, 8.991, 8.273], [1.03, 4.61, 10.118], [1.251, 8.406, 10.56], [7.989, 1.944, 9.985], [7.103, 7.134, 5.44], [8.804, 0.598, 9.37], [1.957, 2.213, 5.104], [0.072, 10.389, 17.567], [1.336, 4.87, 5.621], [5.671, 9.472, 9.826], [5.684, 4.526, 12.118], [2.858, 3.165, 11.642], [0.449, 7.129, 9.954], [2.738, 1.566, 9.548], [6.429, 1.456, 9.954], [4.697, 2.57, 19.219], [9.332, 0.05, 16.551], [8.346, 9.604, 20.908], [1.246, 7.211, 23.401], [6.554, 9.282, 19.179], [10.063, 7.085, 19.15], [8.246, 5.845, 24.877], [9.996, 4.546, 24.506], [4.749, 1.962, 23.404], [4.749, 5.842, 24.873], [9.938, 5.798, 20.798], [8.188, 1.628, 21.328], [1.326, 2.663, 19.484], [8.199, 8.189, 19.253], [6.494, 9.794, 24.503], [6.499, 4.549, 24.504], [0.582, 4.557, 19.674], [6.46, 0.044, 20.865], [6.495, 8.322, 23.111], [3.103, 3.882, 19.932], [1.245, 1.96, 23.405], [1.272, 6.896, 21.247], [1.245, 8.651, 24.926], [8.244, 0.592, 24.88], [5.737, 2.65, 15.922], [9.883, 0.414, 20.846], [9.994, 9.796, 24.504], [2.997, 3.071, 23.119], [9.996, 3.072, 23.118], [8.243, 8.651, 24.923], [4.75, 3.402, 24.93], [4.679, 3.845, 17.51], [7.141, 6.424, 18.903], [4.723, 6.477, 21.054], [9.974, 9.782, 18.999], [4.743, 0.592, 24.876], [9.996, 8.321, 23.114], [2.996, 8.323, 23.114], [4.811, 9.224, 16.599], [8.246, 7.21, 23.398], [2.927, 5.764, 20.565], [8.24, 7.042, 21.192], [4.745, 7.21, 23.399], [2.997, 4.546, 24.506], [1.235, 1.823, 21.246], [1.247, 5.841, 24.874], [0.029, 9.778, 14.192], [6.605, 5.685, 20.712], [2.306, 6.67, 18.884], [9.892, 1.936, 19.413], [1.337, 8.421, 19.42], [6.001, 3.982, 19.916], [8.247, 3.403, 24.93], [1.176, 9.204, 17.356], [9.994, 5.793, 22.918], [6.392, 1.351, 19.327], [8.246, 1.959, 23.406], [4.646, 1.676, 21.194], [1.246, 3.4, 24.933], [2.989, 0.544, 22.919], [8.406, 4.531, 20.834], [2.996, 5.795, 22.919], [9.992, 0.544, 22.92], [3.176, 0.105, 20.866], [4.746, 8.65, 24.927], [6.493, 0.544, 22.919], [9.042, 8.809, 15.195], [1.184, 9.729, 20.98], [1.243, 0.591, 24.878], [6.498, 5.794, 22.916], [6.499, 3.073, 23.116], [2.995, 9.797, 24.504], [3.145, 0.019, 17.192], [2.166, 4.651, 16.494], [4.78, 9.576, 21.284], [2.043, 2.895, 14.355], [7.015, 4.074, 15.328], [2.4, 9.82, 13.722], [8.418, 5.352, 13.111], [9.258, 4.544, 17.277], [6.476, 7.027, 12.264], [10.124, 1.094, 12.691], [7.954, 2.89, 19.523], [3.047, 9.364, 19.22], [2.965, 1.418, 19.149], [10.327, 2.354, 14.533], [0.853, 1.351, 17.554], [4.34, 0.834, 11.378], [7.083, 7.064, 14.815], [2.613, 7.807, 14.53], [0.746, 6.951, 13.68], [4.877, 1.351, 17.285], [0.358, 2.94, 12.026], [4.769, 7.814, 15.026], [10.16, 7.074, 15.678], [2.592, 0.992, 15.136], [7.398, 2.0, 16.99], [7.287, 3.552, 13.06], [0.521, 5.887, 17.413], [6.616, 10.269, 17.256], [7.419, 5.887, 16.673], [9.43, 2.455, 16.431]]}, "structure_after_r2SCAN": {"cell_angstrom": [10.5, 10.5, 30.0], "elements": "O O O O O O O O O O Si O O Si O Si O Si Si Si O O Si O Si Si O O O O O O O O O Si Si Si Si O O O O Si Si Si Si O O O O O O Si O Si Si Si O Si Si O O O Si O O O O O O O Hf O O Hf O O O Hf Hf O Hf O Hf Hf Hf Hf O Hf O O Hf O O O Hf Hf Hf O O O O O O O O O O O O Hf Hf O Hf Hf O O O Hf O O Hf O O O O O Hf O O O O O O Hf O O Hf O O O O Hf Ho O O Ho O Ho O O O Ho Ho O O O O O O O Ho O O Ho O O O Ho Ho Ho Ho Ho", "tags": "000000101001100110010111001110000001011111110011010100101011101010111111111211222211112211212122112222211112221211221211111121212122122122112222111111111111111111111111111111", "positions_angstrom": [[5.554, 1.892, 6.043], [6.562, 4.452, 5.535], [10.26, 9.547, 7.48], [0.335, 1.472, 8.599], [4.855, 10.169, 7.407], [3.696, 0.195, 5.067], [8.262, 2.016, 11.567], [0.95, 10.071, 5.154], [1.358, 8.248, 12.037], [6.982, 8.707, 7.508], [5.445, 3.518, 6.337], [4.704, 9.486, 13.625], [4.114, 5.818, 15.967], [2.313, 3.588, 5.971], [0.058, 5.784, 7.746], [3.551, 7.155, 9.371], [2.68, 8.472, 9.786], [0.138, 5.9, 6.131], [1.889, 1.726, 8.203], [3.684, 4.313, 16.089], [4.656, 7.613, 8.312], [2.538, 6.17, 8.578], [7.633, 6.621, 13.114], [7.908, 3.465, 9.305], [2.177, 0.62, 5.527], [10.296, 10.442, 8.809], [8.872, 7.677, 13.068], [1.254, 4.794, 12.796], [6.043, 1.42, 14.023], [8.821, 9.131, 5.45], [3.919, 3.954, 5.879], [5.776, 3.847, 7.927], [0.394, 7.495, 5.782], [2.238, 0.575, 7.135], [6.264, 9.827, 5.267], [5.769, 0.243, 10.756], [7.304, 8.705, 5.895], [2.931, 1.521, 11.142], [1.014, 5.844, 9.043], [8.159, 8.062, 16.859], [7.223, 9.697, 14.61], [6.467, 5.704, 9.887], [0.385, 9.725, 10.114], [1.29, 3.86, 11.478], [7.601, 5.665, 5.977], [6.919, 4.729, 8.731], [6.088, -0.183, 13.59], [4.102, 3.375, 14.789], [7.612, 5.646, 7.6], [4.143, 6.458, 10.71], [9.173, 5.46, 5.53], [6.648, 10.305, 12.049], [2.057, 3.175, 7.518], [10.387, 9.056, 5.938], [1.917, 0.701, 12.127], [5.102, 0.3, 5.923], [5.563, 5.834, 11.234], [5.566, 8.991, 8.273], [1.125, 4.588, 10.034], [1.216, 8.368, 10.48], [7.968, 1.928, 9.955], [7.103, 7.134, 5.44], [8.805, 0.592, 9.358], [1.957, 2.213, 5.104], [0.099, 10.066, 17.227], [1.336, 4.87, 5.621], [5.65, 9.435, 9.815], [5.489, 4.434, 11.982], [2.789, 3.061, 11.708], [0.418, 7.097, 9.889], [2.745, 1.534, 9.541], [6.416, 1.422, 9.869], [4.699, 2.221, 18.893], [9.316, -0.178, 16.283], [8.368, 9.257, 20.555], [1.23, 6.859, 23.003], [6.549, 8.893, 18.848], [10.072, 6.711, 18.733], [8.229, 5.494, 24.479], [9.98, 4.194, 24.108], [4.732, 1.61, 23.006], [4.732, 5.491, 24.475], [9.931, 5.442, 20.402], [8.183, 1.283, 20.929], [1.339, 2.32, 19.089], [8.231, 7.876, 18.917], [6.478, 9.443, 24.105], [6.482, 4.198, 24.106], [0.663, 4.234, 19.353], [6.461, -0.336, 20.505], [6.478, 7.97, 22.713], [3.112, 3.509, 19.571], [1.229, 1.608, 23.007], [1.26, 6.574, 20.853], [1.228, 8.299, 24.528], [8.228, 0.241, 24.483], [5.819, 2.479, 15.757], [9.888, 0.099, 20.462], [9.978, 9.445, 24.106], [2.981, 2.72, 22.722], [9.98, 2.72, 22.72], [8.227, 8.3, 24.525], [4.733, 3.05, 24.532], [4.646, 3.586, 17.216], [7.235, 6.062, 18.47], [4.717, 6.091, 20.629], [10.005, 9.446, 18.655], [4.726, 0.241, 24.478], [9.98, 7.97, 22.716], [2.98, 7.972, 22.716], [4.84, 8.938, 16.361], [8.229, 6.858, 23.001], [2.91, 5.39, 20.187], [8.235, 6.694, 20.799], [4.729, 6.859, 23.001], [2.981, 4.194, 24.108], [1.22, 1.473, 20.848], [1.23, 5.49, 24.476], [0.042, 9.459, 14.039], [6.615, 5.343, 20.268], [2.316, 6.306, 18.512], [9.895, 1.614, 19.018], [1.329, 8.066, 19.078], [6.02, 3.614, 19.539], [8.23, 3.051, 24.533], [1.177, 8.876, 16.982], [9.977, 5.442, 22.52], [6.393, 0.954, 18.974], [8.23, 1.608, 23.008], [4.636, 1.326, 20.826], [1.229, 3.048, 24.536], [2.972, 0.192, 22.522], [8.41, 4.187, 20.396], [2.98, 5.443, 22.522], [9.975, 0.192, 22.523], [3.16, -0.256, 20.495], [4.729, 8.299, 24.529], [6.477, 0.193, 22.522], [8.981, 8.591, 14.955], [1.174, 9.375, 20.628], [1.227, 0.24, 24.48], [6.481, 5.443, 22.518], [6.482, 2.721, 22.719], [2.978, 9.446, 24.106], [3.176, -0.289, 16.914], [2.056, 3.973, 16.2], [4.764, 9.223, 20.913], [2.11, 2.566, 14.159], [7.077, 3.908, 15.111], [2.386, 9.564, 13.593], [8.226, 5.173, 12.795], [9.48, 4.163, 16.98], [6.29, 6.952, 12.196], [10.103, 0.93, 12.419], [7.943, 2.515, 19.118], [3.029, 8.99, 18.868], [2.975, 1.051, 18.794], [10.392, 2.069, 14.208], [0.897, 1.013, 17.222], [4.376, 0.83, 11.358], [7.046, 6.83, 14.647], [2.549, 7.554, 14.337], [0.689, 6.772, 13.51], [4.916, 1.074, 16.974], [0.275, 2.644, 11.462], [4.729, 7.496, 14.846], [9.994, 6.633, 15.459], [2.607, 0.695, 14.985], [7.485, 1.831, 16.802], [7.088, 3.414, 12.888], [0.68, 5.506, 17.099], [6.61, 10.005, 16.999], [7.933, 5.662, 16.322], [9.544, 2.136, 16.149]]}, "notes_on_the_results": {"known_limit": "Where our DFT code holds a lanthanide's 4f shell in the core, it uses pslibrary's PAW files with an added f projector. That projector was set by agreement with VASP, so a repeat in VASP isn't wholly independent. "}, "run_times": ["melt and quench of 2 cells with the learned potential PET-MAD, 64 runs (174 atoms): 2,765 to 5,926 s each on 4 vCPUs (AMD EPYC, Intel Xeon).", "r²SCAN relaxation in our DFT code, 128 runs (174 atoms): 174 to 1,104 s each on 16 vCPUs (AMD EPYC, Intel Xeon).", "HSE06 single point in our DFT code, 4 runs (174 atoms): 585 to 1,023 s each on 16 vCPUs (AMD EPYC, Intel Xeon)."]}